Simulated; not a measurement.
{"series": "ZrCpCl3* → ZrCl3* + (Cp)* (Cp is cyclopentadienyl, C5H5), on the clean faces of conductors", "what_changes": "the face", "about": "These values are gathered from the members' own records, and the series may have further members that aren't given here. A pair of members is compared in the methods that have both. The methods disagree on it if two put it in opposite orders, each by more than any stated margin, and it's otherwise too close to tell if one is within that margin. Signs are counted likewise. A percentage is null where the mean size is within the margin. Agreement between methods doesn't show that they're right.", "quantities": [{"quantity": "the reaction's energy, in eV", "methods_and_checks": ["Plane-wave PAW DFT. rev-vdW-DF2 made the structures and vibrations, from starts that learned potentials proposed, and r²SCAN+rVV10, optB88-vdW and RPBE are single points on those structures. optB88-vdW is close kin to rev-vdW-DF2, so their agreement shows little, and RPBE has no dispersion, so it binds large fragments too weakly. A star marks what is adsorbed. Each fragment is alone in its cell on a clean face, where a film that grows is crowded and rough. Energies are electronic, with no zero-point energy unless they say so. Against 9 binding energies of H, O and small molecules on Ru, Rh and Ir, derived from measurements, the mean absolute error was 0.33 eV (29% of the mean size) in rev-vdW-DF2, 0.49 (43%) in r²SCAN+rVV10, 0.33 (29%) in optB88-vdW and 0.29 (25%) in RPBE. In rev-vdW-DF2, all of them were too strong. RPBE's error is mostly that of NH₃ and two alkanes, which it binds too weakly or not at all. In rev-vdW-DF2, 7 differences between them of over 0.2 eV (0.61 on average) were 25% off, and 100% had the right sign. So rev-vdW-DF2 missed our pass mark (0.2 eV and 25%, with differences under 50% off and 85% right in sign). Trends between faces are barely tested. No measured case had a halogen, a precursor or a large ligand, or was on Mo or a compound. In all 26 whole reactions that were checked against tabulated enthalpies (of metal halides, carbonyls and RuO₄), all four methods put the way from the gaseous precursor to the film too far uphill, by a mean 1.6 to 1.9 eV a molecule (47% to 57% of the mean size). Their spread doesn't show this error, and how it's shared among the steps is unknown."], "members": [{"member": "D0₂₃-ZrAl₃(110)", "rev-vdW-DF2": 0.48, "r²SCAN+rVV10": 0.59, "optB88-vdW": 0.5, "RPBE": 0.33}, {"member": "ZrSi₂(021)", "rev-vdW-DF2": 0.04, "r²SCAN+rVV10": 0.01, "optB88-vdW": 0.13, "RPBE": 0.25}], "agreement": {"margin": 0.05, "all methods but RPBE": {"on_each_member's_sign": {"agree": 1, "disagree": 0, "too_close_to_tell": 1}, "on_each_pair's_order": {"agree": 1, "disagree": 0}}, "all methods": {"on_each_member's_sign": {"agree": 1, "disagree": 0, "too_close_to_tell": 1}, "on_each_pair's_order": {"agree": 1, "disagree": 0}}, "r²SCAN+rVV10 against rev-vdW-DF2": {"on_each_member's_sign": {"agree": 1, "disagree": 0, "too_close_to_tell": 1}, "on_each_pair's_order": {"agree": 1, "disagree": 0}, "mean_difference": 0.04, "mean_absolute_difference_as_percent_of_the_mean_size": 26.9, "mean_absolute_difference_in_changes_between_members_as_percent_of_their_mean_size": 31.8}, "optB88-vdW against rev-vdW-DF2": {"on_each_member's_sign": {"agree": 1, "disagree": 0, "too_close_to_tell": 1}, "on_each_pair's_order": {"agree": 1, "disagree": 0}, "mean_difference": 0.055, "mean_absolute_difference_as_percent_of_the_mean_size": 21.2, "mean_absolute_difference_in_changes_between_members_as_percent_of_their_mean_size": 15.9}, "RPBE against rev-vdW-DF2": {"on_each_member's_sign": {"agree": 1, "disagree": 0, "too_close_to_tell": 1}, "on_each_pair's_order": {"agree": 1, "disagree": 0}, "mean_difference": 0.03, "mean_absolute_difference_as_percent_of_the_mean_size": 69.2, "mean_absolute_difference_in_changes_between_members_as_percent_of_their_mean_size": 81.8}}}, {"quantity": "the barrier, as the rise from the reactants to the highest of them, the top and the products, in eV", "methods_and_checks": ["Plane-wave PAW DFT. rev-vdW-DF2 made the structures and vibrations, from starts that learned potentials proposed, and r²SCAN+rVV10, optB88-vdW and RPBE are single points on those structures. optB88-vdW is close kin to rev-vdW-DF2, so their agreement shows little, and RPBE has no dispersion, so it binds large fragments too weakly. A star marks what is adsorbed. Each fragment is alone in its cell on a clean face, where a film that grows is crowded and rough. Energies are electronic, with no zero-point energy unless they say so. Against 15 barriers of small molecules on Ru, Rh, Ir and NiAl, derived from measurements (three are those of functionals that match molecular beams, one of them RPBE), the mean absolute error was 0.41 eV (46% of the mean size) in rev-vdW-DF2, 0.50 (55%) in r²SCAN+rVV10, 0.35 (39%) in optB88-vdW and 0.16 (18%) in RPBE. On average rev-vdW-DF2 put the 7 from the gas 0.56 eV (77%) too low, the 5 splittings on the surface 0.29 eV (31%) too low and the 3 recombinations 0.28 eV (22%) too high. In rev-vdW-DF2, 29 differences between them of over 0.2 eV (0.87 on average) were 58% off, and 86% had the right sign. So rev-vdW-DF2 missed our pass mark (0.2 eV and 25%, with differences under 50% off and 85% right in sign). RPBE met it. Trends between faces are barely tested. No measured case had a halogen, a precursor or a large ligand, or was on Mo or a silicide. In all 26 whole reactions that were checked against tabulated enthalpies (of metal halides, carbonyls and RuO₄), all four methods put the way from the gaseous precursor to the film too far uphill, by a mean 1.6 to 1.9 eV a molecule (47% to 57% of the mean size). Their spread doesn't show this error, and how it's shared among the steps is unknown."], "members": [{"member": "D0₂₃-ZrAl₃(110)", "rev-vdW-DF2": 1.29, "r²SCAN+rVV10": 1.47, "optB88-vdW": 1.25, "RPBE": 1.19}, {"member": "ZrSi₂(021)", "rev-vdW-DF2": 1.53, "r²SCAN+rVV10": 1.65, "optB88-vdW": 1.51, "RPBE": 1.56}], "agreement": {"margin": 0.05, "all methods but RPBE": {"on_each_member's_sign": {"agree": 2, "disagree": 0}, "on_each_pair's_order": {"agree": 1, "disagree": 0}}, "all methods": {"on_each_member's_sign": {"agree": 2, "disagree": 0}, "on_each_pair's_order": {"agree": 1, "disagree": 0}}, "r²SCAN+rVV10 against rev-vdW-DF2": {"on_each_member's_sign": {"agree": 2, "disagree": 0}, "on_each_pair's_order": {"agree": 1, "disagree": 0}, "mean_difference": 0.15, "mean_absolute_difference_as_percent_of_the_mean_size": 10.6, "mean_absolute_difference_in_changes_between_members_as_percent_of_their_mean_size": 25.0}, "optB88-vdW against rev-vdW-DF2": {"on_each_member's_sign": {"agree": 2, "disagree": 0}, "on_each_pair's_order": {"agree": 1, "disagree": 0}, "mean_difference": -0.03, "mean_absolute_difference_as_percent_of_the_mean_size": 2.1, "mean_absolute_difference_in_changes_between_members_as_percent_of_their_mean_size": 8.3}, "RPBE against rev-vdW-DF2": {"on_each_member's_sign": {"agree": 2, "disagree": 0}, "on_each_pair's_order": {"agree": 1, "disagree": 0}, "mean_difference": -0.035, "mean_absolute_difference_as_percent_of_the_mean_size": 4.6, "mean_absolute_difference_in_changes_between_members_as_percent_of_their_mean_size": 54.2}}}]}